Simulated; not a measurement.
{"formula": "SrVN2", "space_group": "P2_1/c", "property": "elastic stiffness", "method": {"name": "r²SCAN, from the stresses under strains of about 1% with the atoms relaxed, at 0 K", "program": "dft", "known_error": "In our tests of r²SCAN on semiconductors and insulators without moments, the bulk modulus was typically 6% from the measured one (167 crystals), and the shear modulus 4%, mostly too high (57). The strained cells have tetrahedra with Blöchl's correction."}, "notes": ["The constants are the independent ones, in Voigt's notation, with x along a and y in the plane of a and b.", "The first three moduli are a polycrystal's, as Hill's means of Reuss's and Voigt's bounds, and they give the sound speeds and the Debye temperature. The hydrostatic bulk modulus is a single crystal's, in the limit of zero pressure. The minimum conductivity is Cahill's estimate of what vibrations alone would carry in the same solid fully disordered, at high temperature, and isn't the crystal's.", "An elastically stable crystal can still have unstable vibrations."], "caution": "The crystal's structure or ground state is in some doubt; see the notes after the results.", "values": {"bulk_modulus_GPa": 96.7, "shear_modulus_GPa": 37.2, "young_modulus_GPa": 98.9, "poisson_ratio": 0.33, "elastically_stable": true, "elastic_constants_GPa": {"C11": 155, "C12": 75.5, "C13": 87.5, "C22": 190, "C23": 63.2, "C33": 111, "C44": 43.9, "C55": 53.4, "C66": 36.6, "C15": 5.7, "C25": 5.9, "C35": -24.3, "C46": -1.4}, "density_g_per_cm3": 4.63, "hydrostatic_bulk_modulus_GPa": 92.3, "bulk_modulus_bounds_GPa": [92.3, 101], "shear_modulus_bounds_GPa": [32.3, 42.1], "universal_anisotropy_index": 1.6, "bulk_over_shear_modulus": 2.6, "young_moduli_along_x_y_z_GPa": [71.5, 143, 44.4], "linear_compressibilities_along_x_y_z_per_TPa": [0.9, 2.24, 7.69], "longitudinal_sound_speed_km_per_s": 5.62, "transverse_sound_speed_km_per_s": 2.84, "mean_sound_speed_km_per_s": 3.18, "debye_temperature_K": 384, "minimum_lattice_thermal_conductivity_W_per_m_K": 1.0}, "structure": {"cell": {"a": 6.267, "b": 7.343, "c": 5.673, "beta": 113.61}, "sites": [["Sr", "4e", 0.1549, 0.0741, 0.3164], ["V", "4e", 0.38, 0.6438, 0.4295], ["N", "4e", 0.239, 0.7305, 0.1027], ["N", "4e", 0.2898, 0.0972, 0.9217]], "relaxed_in": "r²SCAN", "starting_structure": "a calculated one from the Alexandria database"}, "ground_state": {"method": "r²SCAN", "program": "dft", "energy_above_hull_meV_per_atom": 77, "magnetic_order": "none"}, "notes_on_the_results": {"notes": ["The remaining notes are on the crystal's structure and ground state.", "In r²SCAN, a gap as narrow as this crystal's is often half the real one, or less."]}, "run_times": {"this_property": ["r²SCAN relaxation in a fixed cell for the elastic constants, 9 runs (16 atoms, 1,188 k-points): from 37 s (4 steps) to 94 s (6 steps) on 16 vCPUs (AMD EPYC), summing to 8.7 min.", "r²SCAN single point for the elastic constants (16 atoms, 1,188 k-points): 25 s on 16 vCPUs (AMD EPYC).", "Together these used 2.4 vCPU-hours."]}}